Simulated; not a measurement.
{"formula": "Bi4Te2O9Br2", "space_group": "P4mm", "property": "relaxed structure and formation energy", "method": {"name": "r²SCAN+rVV10", "program": "dft", "known_error": "On layered crystals in our tests, it missed measured formation enthalpies by 0.08 eV per atom and volumes by 1.9% on average. Its competing phases and elements may have used any of our builds. Put on one zero, their energies agreed within 0.13 meV per atom in nine of ten, but about one magnetic run in fifty ended in another state."}, "notes": ["The values with spin–orbit coupling rest on a further run, with no atom moved. All the others leave it out. In our tests on four compounds of Pb, formation energies lay 0.12 eV per atom below measured enthalpies on average without the coupling, and 0.03 below with it.", "The hull is built from a list of measured and predicted phases of these elements, in the same method. Most of those were relaxed by a learned potential and then loosely by DFT, which in a few left the potential's cell as it was.", "Without spin–orbit coupling, which lowers free atoms of Tl, Pb, Bi and Po, the cohesive energy is too high.", "A label such as Bi1 counts that element's sites, in the structure's order.", "The relaxed crystal is itself among the listed phases, one from the Materials Project.", "Without spin–orbit coupling, a wide gap in r²SCAN+rVV10 of an oxide of Bi is typically within about 10% of the measured edge of absorption.", "With spin–orbit coupling a gap in r²SCAN+rVV10 is usually too narrow, so it needn't be nearer the real one than the gap without."], "caution": "Some of these results are doubtful; see the notes after them.", "structure": {"cell": {"a": 5.498, "c": 9.34}, "sites": [["Bi", "1a", 0, 0, 0], ["Bi", "1b", 0.5, 0.5, 0.0147], ["Bi", "2c", 0.5, 0, 0.7402], ["Te", "1a", 0, 0, 0.4912], ["Te", "1b", 0.5, 0.5, 0.442], ["Br", "2c", 0.5, 0, 0.2028], ["O", "1a", 0, 0, 0.6902], ["O", "4d", 0.257, 0.257, 0.8843], ["O", "4d", 0.2697, 0.2697, 0.5369]], "relaxed_in": "r²SCAN+rVV10", "before_relaxation": {"source": "a calculated one from the Materials Project", "space_group": "P4mm", "cell": {"a": 5.57, "c": 9.817}, "sites": [["Bi", "1a", 0, 0, 0], ["Bi", "1b", 0.5, 0.5, 0.012], ["Bi", "2c", 0.5, 0, 0.7488], ["Te", "1a", 0, 0, 0.503], ["Te", "1b", 0.5, 0.5, 0.4543], ["Br", "2c", 0.5, 0, 0.1866], ["O", "1a", 0, 0, 0.694], ["O", "4d", 0.2562, 0.2562, 0.8844], ["O", "4d", 0.2694, 0.2694, 0.5447]]}}, "values": {"formation_energy_eV_per_atom": -1.259, "energy_above_hull_meV_per_atom": 31, "cohesive_energy_eV_per_atom": 3.84, "band_gap_eV": 2.44, "gap_is_direct": false, "least_direct_gap_eV": 2.65, "density_g_per_cm3": 8.21, "volume_Å3_per_atom": 16.61, "magnetic_order": "none", "formation_energy_with_spin_orbit_eV_per_atom": -1.138, "band_gap_with_spin_orbit_eV": 2.14, "least_direct_gap_with_spin_orbit_eV": 2.36, "dimensions_of_bonding": 2, "is_polar": true, "nearest_neighbours_Å": {"Te–O": 1.86, "Bi–O": 2.25, "Bi–Br": 3.26}, "neighbours": {"Bi1 and Bi2": "4 O at 2.25 to 2.27 Å and 4 Br at 3.26 to 3.34 Å [more O from 2.89 Å]", "Bi3": "10 O (4 at 2.36, 4 at 2.72 and 2 at 2.79 Å)", "Te1": "5 O (1 at 1.86 and 4 at 2.14 Å)", "Te2": "4 O at 2.00 Å", "Br": "4 Bi (2 at 3.26 and 2 at 3.34 Å)", "O1": "1 Te at 1.86 Å and 4 Bi at 2.79 Å", "O2": "4 Bi (1 at 2.25, 1 at 2.27 and 2 at 2.36 Å)", "O3": "2 Te at 2.00 and 2.14 Å (142° apart) and 2 Bi at 2.72 Å"}, "shortest_distances_of_other_pairs_Å": {"Bi–Bi": 3.67}, "lowest_mixture_of_other_formulas": [{"formula": "Bi2O(TeO3)2", "space_group": "Pbcn", "share_of_atoms": 0.647, "formation_energy_eV_per_atom": -1.289, "structure_is_from": "the Materials Project"}, {"formula": "BiOBr", "space_group": "P4/nmm", "share_of_atoms": 0.353, "formation_energy_eV_per_atom": -1.293, "structure_is_from": "the Materials Project"}], "energy_above_that_mixture_meV_per_atom": 31}, "notes_on_the_results": {"notes": ["DFT reaches this structure both by itself and after a learned potential has taken the relaxation's first steps. No distortion of lower symmetry was looked for, except any that an order of spins or orbitals brings, so the crystal may be unstable against one.", "Through their 4 Br and 4 O, Bi1 and Bi2 each share faces with 4 Bi, edges with 4 Bi, and corners with 4 Bi. Through its 10 O, Bi3 shares faces with 4 Bi and 2 Te, edges with 4 Bi and 2 Te, and corners with 2 Bi. Through its 5 O, Te1 shares faces with 4 Bi, and corners with 4 Te (Te–O–Te 142°). Through its 4 O, Te2 shares edges with 4 Bi, and corners with 4 Te (Te–O–Te 142°).", "The strongest bonds, judged by their lengths, form layers, and the shortest contact between those is Te–Br at 3.54 Å.", "The formation energy is relative to rhombohedral Bi, trigonal Te, solid Br₂ and O₂ molecules.", "Learned potentials relaxed some other structures of this formula and put them higher, and DFT didn't calculate them, so one may still be lower.", "No moments survive from a start with parallel spins.", "The band gap is indirect, from A to Γ. The least direct gap lies at Γ."]}, "run_times": {"relaxation_and_ground_state": ["r²SCAN+rVV10 single point, 3 runs (17 atoms, 36 k-points): from 21 s to 34 s (spin-polarised) on 4 vCPUs (Intel Xeon), summing to 87 s.", "r²SCAN+rVV10 relaxation, 2 runs (17 atoms): 38 s (18 k-points, 7 steps) and 54 s (36 k-points, 8 steps) on 4 vCPUs (Intel Xeon).", "r²SCAN+rVV10 relaxation (17 atoms, 128 k-points, 2 steps): 18 s on 16 vCPUs (Intel Xeon).", "r²SCAN+rVV10 single point with band energies (17 atoms, 36 k-points, bands at 43 k-points): 11 s on 16 vCPUs (Intel Xeon).", "r²SCAN+rVV10 single point with band energies, 2 runs (17 atoms, 36 k-points): 22 s (bands at 6 k-points) and 24 s (bands at 12 k-points) on 4 vCPUs (Intel Xeon).", "r²SCAN+rVV10+SOC single point with band energies, 2 runs (17 atoms, 36 k-points): 27 s (bands at 11 k-points) and 32 s (with a search for the band edges over many further k-points) on 16 vCPUs (Intel Xeon).", "Together these used 38 vCPU-minutes."]}}